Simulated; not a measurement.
{"formula": "CsSnSe3", "space_group": "P-1", "property": "point defect", "of": {"defect": "As on Se's site", "site": ["Se", "2i", 0.1851, 0.6228, 0.6148]}, "method": {"name": "r²SCAN+rVV10 supercell at one k-point, searched from several starting structures in PBEsol, corrected for its size, and set against HSE06's band edges", "program": "VASP 6.6.1, with our DFT code for the band edges and the permittivity, and pydefect 0.10.1 for the correction", "known_error": "Twenty-four acceptors' levels were 0.26 eV from measured ones on average, and mostly too deep; formation energies were 0.5 eV off for Schottky and Frenkel pairs, nearly all in halides, and a like calculation of neutral oxygen vacancies was 0.8 eV off."}, "notes": ["Only the nearest neighbours are listed, so longer bonds may be left out.", "The remaining notes are on the crystal's structure and ground state.", "The gap in r²SCAN+rVV10 is typically 20 to 30% too narrow, by our tests."], "values": {"host_band_gap_eV": 1.89, "stable_charges": [1, 0, -1], "transition_levels": [{"charges": "+1/0", "above_valence_band_eV": 0.89, "below_conduction_band_eV": 1.0}, {"charges": "0/-1", "above_valence_band_eV": 1.37, "below_conduction_band_eV": 0.52}], "formation_energy_with_fermi_level_at_valence_band_top_eV": {"+1": 0.17, "0": 1.06, "-1": 2.43}, "formation_energy_with_fermi_level_in_mid_gap_eV": 1.06, "growth_for_these_energies": {"favours_the_defect": "most", "chemical_potentials_from_elements_at_0_K_eV": {"As": -0.22, "Se": -0.15}, "in_equilibrium_with": ["solid Cs₂Sn₂Se₅ (structure by analogy)", "solid SnSe₂ from the Materials Project", "solid Cs₂SnAs₂Se₆ from Alexandria"]}, "unpaired_electrons": {"+1": 0, "0": 1, "-1": 0}, "capture_of_a_carrier": {"charge_before": -1, "captures": "hole", "zero_phonon_line_eV": 1.37, "relaxation_energy_eV": 0.36, "mean_phonon_energy_meV": 20, "huang_rhys_factor": 18.0, "classical_barrier_to_nonradiative_capture_eV": 0.7, "emission_peak_if_radiative_eV": 1.01, "emission_width_at_300_K_eV": 0.33}}, "structure": {"cell": {"a": 7.13, "b": 7.112, "c": 8.08, "alpha": 93.55, "beta": 115.83, "gamma": 109.27}, "sites": [["Cs", "2i", 0.231, 0.1892, 0.3693], ["Sn", "2i", 0.2236, 0.5143, 0.9271], ["Se", "2i", 0.1851, 0.6228, 0.6148], ["Se", "2i", 0.228, 0.6986, 0.2115], ["Se", "2i", 0.3358, 0.2091, 0.9476]], "relaxed_in": "r²SCAN+rVV10", "starting_structure": "a calculated one from the Materials Project"}, "ground_state": {"method": "r²SCAN+rVV10", "program": "our DFT code", "energy_above_hull_meV_per_atom": 0, "magnetic_order": "none"}, "notes_on_the_results": {"notes": ["Charges from +1 to −1 were calculated, in a supercell of 50 atoms whose images lie 12.0 Å apart. There, at one mean-value k-point, away from Γ, VASP relaxed twelve defect structures with PBEsol, and then, with r²SCAN+rVV10, the best at each charge that the defect held. A relaxation stops, often at its first step in the second functional, once it is predicted to gain under 4 meV more in the first or 8 meV in the second, and that gain is counted. One that runs out of steps may have up to 50 meV left. The size correction (after Kumagai and Oba) uses a static permittivity of 6.0 to 12.9 by axis. Of three sites it is on the one that is lowest at a charge of −1, by 0.43 and 0.49 eV in PBEsol. Its other charges were started only there, and on another site its levels may differ.", "Aligned by the mean electrostatic potential, HSE06's valence-band top lies 0.33 eV below r²SCAN+rVV10's, and its conduction-band bottom 0.23 eV above r²SCAN+rVV10's, whose gap is 1.33 eV with the supercell's settings. These values leave out spin–orbit coupling, which hardly changes the ground state's gap. Unless it is said below, a deep level stays put while those edges move, so its depth changes by that edge's shift.", "At a charge of −1, it has 1 Se at 2.45 Å and 1 Sn at 2.56 Å, where Se had 1 Se at 2.40 Å and 1 Sn at 2.61 Å. At a charge of 0, with one unpaired electron and 65% of the atoms' spin on one As, it has 1 Se at 2.36 Å and 1 Sn at 2.64 Å, where Se had 1 Se at 2.40 Å and 1 Sn at 2.61 Å. At a charge of +1, it has 2 Se at 2.44 Å and 1 Sn at 2.63 Å, where Se had 1 Se at 2.40 Å and 1 Sn at 2.61 Å, and lies 0.6 Å off the site, and one Se atom has moved 1.5 Å off its site.", "At a charge of −1 the defect can capture a hole from the valence-band top, which frees 1.37 eV. The atoms then move, by 4.6 amu^½ Å in mass-weighted distance, and give 0.36 eV to phonons, so the emission peaks at 1.01 eV. Of that relaxation, 0.12 eV is the correction for the cell's size, mostly for the ions' polarisation beyond it. The motion and its forces are only those within the cell. By the forces that set off that motion, the phonons' mean energy is 20 meV, and so the Huang–Rhys factor is 18. That makes the band 0.20 eV wide at half its height in the cold, and 0.33 eV at 300 K. The two states' parabolas cross 0.70 eV up, which is the classical barrier to capture without light. Any error in HSE06's gap passes into these energies. Stiff modes rule the phonons' mean energy, so the Huang–Rhys factor is a lower bound. The hole is taken from its band's edge, though by this method it first traps itself in this crystal, by 0.16 eV, which would lower the zero-phonon line by as much. In our tests in GaN, this method's emission peaks were 0.15 to 0.9 eV too low."]}, "run_times": {"this_property": ["Our DFT code, r²SCAN single point, 2 runs (10 atoms): 12 s (36 k-points) and 38 s (144 k-points) on 4 vCPUs (Intel Xeon 6975P-C).", "Our DFT code, r²SCAN single point with band energies, 4 runs (10 atoms): from 12 s (36 k-points, bands at 15 k-points) to 54 s (36 k-points, bands at 146 k-points) on 4 vCPUs (Intel Xeon), summing to 2.1 min.", "Our DFT code, HSE06 single point with band energies (10 atoms, 48 k-points, bands at 1 k-point): 1.9 min on 32 vCPUs (AMD EPYC).", "Our DFT code, r²SCAN DFPT Γ-point phonons, permittivity and Born charges with their ground state (10 atoms, 48 k-points, further k-points of its own for the field's response): 4.0 min on 4 vCPUs (AMD EPYC 9R45).", "pydefect, finite-size charge corrections, 12 runs: 2 to 3 s each on 4 vCPUs (AMD EPYC), summing to 32 s.", "Its runs, timed or not, include those on the perfect crystal, and any on an element, but not those behind its hull of competing phases."]}}